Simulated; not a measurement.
{"formula": "Ba4GeSiS8", "space_group": "Pmc2_1", "property": "electronic permittivity and Born charges", "method": {"name": "HSE06 perturbation theory, with the ions held, on the structure from r²SCAN+rVV10", "program": "dft", "known_error": "In our tests of HSE06 on 19 crystals without moments, the electronic permittivity was typically 2% from the measured one, and at worst 35% too low."}, "notes": ["The indices and the reflectance, at normal incidence, hold well below the gap and above the vibrations, and the polarisability is by Clausius and Mossotti's relation. A single permittivity is a mean over directions, and the single index and the reflectance follow from the mean electronic permittivity. The principal indices are listed lowest first, and the birefringence is their spread.", "Tensors have x along a and y in the plane of a and b, and a Born tensor is that of the atom at its site's listed position, with a row for each direction of the field. An element's sites are numbered in the structure's order.", "The structure's stability wasn't tested in HSE06.", "The remaining notes are on the crystal's structure and ground state.", "The gap in r²SCAN+rVV10 is typically 20 to 30% too narrow, by our tests."], "caution": "Some of these results are doubtful; see the notes after them.", "structure": {"cell": {"a": 6.797, "b": 12.151, "c": 8.944}, "sites": [["Ba", "2a", 0, 0.0796, 0], ["Ba", "2a", 0, 0.3285, 0.3545], ["Ba", "2b", 0.5, 0.1569, 0.6138], ["Ba", "2b", 0.5, 0.4207, 0.9607], ["Ge", "2a", 0, 0.3256, 0.7518], ["Si", "2b", 0.5, 0.1742, 0.2118], ["S", "2a", 0, 0.1539, 0.6685], ["S", "2a", 0, 0.3478, 0.9954], ["S", "2b", 0.5, 0.1542, 0.9765], ["S", "2b", 0.5, 0.3389, 0.2894], ["S", "4c", 0.2469, 0.1003, 0.3036], ["S", "4c", 0.2659, 0.3944, 0.6524]], "relaxed_in": "r²SCAN+rVV10", "starting_structure": "a calculated one from the Materials Project"}, "values": {"electronic_permittivity": 4.72, "refractive_index": 2.17, "principal_refractive_indices": [2.124, 2.193, 2.202], "birefringence": 0.078, "reflectance_below_the_gap": 0.137, "electronic_polarisability_Å3_per_formula_unit": 48.8, "electronic_permittivity_tensor": [[4.85, 0, 0], [0, 4.51, 0], [0, 0, 4.81]], "born_charges_e": [{"site": "Ba1", "mean": 2.8, "tensor": [[2.69, 0, 0], [0, 2.86, -0.03], [0, -0.1, 2.86]]}, {"site": "Ba2", "mean": 2.81, "tensor": [[2.79, 0, 0], [0, 2.42, 0.09], [0, 0.07, 3.21]]}, {"site": "Ba3", "mean": 2.81, "tensor": [[2.76, 0, 0], [0, 2.56, 0.02], [0, 0.04, 3.12]]}, {"site": "Ba4", "mean": 2.83, "tensor": [[2.67, 0, 0], [0, 2.95, 0.07], [0, -0.01, 2.86]]}, {"site": "Ge", "mean": 2.73, "tensor": [[2.96, 0, 0], [0, 2.33, 0.17], [0, 0.16, 2.89]]}, {"site": "Si", "mean": 2.72, "tensor": [[2.91, 0, 0], [0, 2.38, 0.11], [0, 0.12, 2.87]]}, {"site": "S1", "mean": -2.14, "tensor": [[-1.78, 0, 0], [0, -2.65, -0.32], [0, -0.32, -1.99]]}, {"site": "S2", "mean": -2.05, "tensor": [[-1.62, 0, 0], [0, -1.56, -0.06], [0, 0.04, -2.98]]}, {"site": "S3", "mean": -2.07, "tensor": [[-1.61, 0, 0], [0, -1.58, -0.06], [0, 0, -3.0]]}, {"site": "S4", "mean": -2.11, "tensor": [[-1.76, 0, 0], [0, -2.66, -0.27], [0, -0.34, -1.91]]}, {"site": "S5", "mean": -2.09, "tensor": [[-2.52, -0.46, 0.31], [-0.46, -1.75, 0.08], [0.24, 0.19, -1.99]]}, {"site": "S6", "mean": -2.07, "tensor": [[-2.48, -0.53, 0.35], [-0.45, -1.77, 0.09], [0.16, 0.18, -1.98]]}]}, "ground_state": {"method": "r²SCAN+rVV10", "program": "dft", "energy_above_hull_meV_per_atom": 10, "magnetic_order": "none"}, "notes_on_the_results": {"notes": ["Those differ slightly, which adds to the error of any difference between the runs, and can by itself fail a check.", "The field's k-mesh was a little too coarse. So HSE06's response is corrected by two thirds of the change that r²SCAN shows from that mesh to a converged one, since HSE06's electronic permittivity changed by about that share in our tests. Uncorrected, the mean electronic permittivity is 4.66."]}, "run_times": {"this_property": ["HSE06 single point (28 atoms, 8 k-points): 50 s on 16 vCPUs (Intel Xeon).", "HSE06 DFPT permittivity and Born charges with their ground state (28 atoms, 8 k-points): 29 min on 32 vCPUs (Intel Xeon).", "r²SCAN DFPT permittivity and Born charges with their ground state (28 atoms, 8 k-points): 3.6 min on 16 vCPUs (Intel Xeon).", "r²SCAN DFPT permittivity and Born charges with their ground state (28 atoms, 24 k-points, further k-points of its own for the field's response): 1.9 min on 16 vCPUs (Intel Xeon).", "Together these used 17 vCPU-hours."]}}